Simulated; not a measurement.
{"formula": "Y4CoAt5", "space_group": "C2/m", "property": "magnetic ground state among collinear orders", "method": {"name": "r²SCAN+rVV10", "program": "dft", "known_error": "On metals of V to Ni other than oxides and halides in our tests, it told rightly whether a magnet has a net moment or is an antiferromagnet in 82 of 96, made strong magnets' net moments 14% too large on average, and gave moments to 13 of 22 that have no magnetic order."}, "notes": ["The moments are spins alone, and a site's is that within a sphere whose radius is about 0.4 of its atom's shortest bond.", "A label such as Y1 counts that element's sites, in the structure's order.", "The values with spin–orbit coupling rest on a further run, with no atom moved and the spins started along c. All the others leave it out.", "Nearly all the compounds of At from which the hull is built are copies of like elements' compounds, so a missing competing phase is likelier than usual.", "Plain r²SCAN's moments in the antiferromagnetic metals that we tested were about right where the measured ones are large, but 1 to 2 μB too high where those are about 2 μB or less. Plain r²SCAN also gives moments, small or large, to many metals that have no magnetic order."], "caution": "Some of these results are doubtful; see the notes after them.", "values": {"magnetic_order": "antiferromagnetic", "kind_of_order_is_decided_in_this_method": true, "net_moment_μB_per_formula_unit": 0.0, "site_moments_μB": {"Y1": [0.14, -0.14], "Co": [0.87, -0.87]}, "with_spin_orbit": {"sizes_of_spin_moments_μB": {"Co": 0.87}}, "without_it_on_the_same_k_points": {"sizes_of_spin_moments_μB": {"Co": 0.87}}, "list_of_orders": [{"order": "the ground state's order (spins opposed in all of the Co–Co pairs at 4.09 Å, all at 8.89 Å and half at 10.00 Å)", "energy_meV_per_magnetic_atom": -93}, {"order": "spins opposed in all of the Co–Co pairs at 4.09 Å, half at 8.89 Å and half at 10.00 Å", "energy_meV_per_magnetic_atom": -90}, {"order": "spins opposed in all of the Co–Co pairs at 4.09 Å, none at 8.89 Å and half at 10.00 Å", "energy_meV_per_magnetic_atom": -83}, {"order": "spins opposed in none of the Co–Co pairs at 4.09 Å, all at 8.89 Å and all at 10.00 Å (0.5 μB on Co)", "energy_meV_per_magnetic_atom": -2.2}, {"order": "no moments", "energy_meV_per_magnetic_atom": 0}]}, "structure": {"cell": {"a": 19.521, "b": 4.112, "c": 8.895, "beta": 103.06}, "sites": [["Y", "4i", 0.1384, 0, 0.0695], ["Y", "4i", 0.5, 0, 0.1951], ["Co", "2a", 0, 0, 0], ["At", "2c", 0, 0, 0.5], ["At", "4i", 0.3246, 0, 0.1804], ["At", "4i", 0.3306, 0, 0.6487]], "relaxed_in": "r²SCAN+rVV10", "starting_structure": "a guess, made by putting other elements into another crystal's structure, with its cell estimated from like compounds, by learned potentials and a fit to DFT's volumes"}, "ground_state": {"method": "r²SCAN+rVV10", "program": "dft", "energy_above_hull_meV_per_atom": 2}, "notes_on_the_results": {"notes": ["By their coarse meshes of k-points, the list's energies can be several meV off.", "r²SCAN puts the magnetic metals Cr, Fe and Co too low in energy beside many of their compounds, so one that has been made can seem unstable, most of all where that element is among its competing phases. Spin–orbit coupling, left out unless a result names it, is strong in At. In our r²SCAN tests it raised four astatides' formation energies by 0.2 eV per At atom, lowered KAtF₄'s by as much, and narrowed the astatides' gaps by up to 0.9 eV.", "Spins are opposed in all of the Co–Co pairs at 4.11 Å. The spins form alternating (1 1 −1) layers, 3.7 Å apart. Only some starts reach its moments, and DFT often gives such a metal moments that the real one lacks, so this one's may not be real.", "This is the lowest state found from ten collinear starts. The list's distances and energies, per Co, are from rougher runs with fewer k-points, on the structure relaxed from parallel spins. With the two compared states relaxed and with the full k-points, this state lies 101 meV per Co below the state without moments. The list leaves out further states, from −1.8 up."]}}